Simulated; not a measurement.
{"formula": "CaPaO2N", "space_group": "I4/mcm", "property": "refractive index and optical absorption", "method": {"name": "r²SCAN by independent particles, moved to HSE06's gap, without excitons, local fields, phonons or spin–orbit coupling", "program": "dft", "known_error": "In our tests on 54 crystals with direct gaps over 1.2 eV, it missed the refractive index measured below the gap by 3% on average, while Abbe numbers were about a quarter too high, and absorption near the edge was often only half the measured."}, "notes": ["If p, d or f levels of Pa form a band edge, spin–orbit coupling mixes them, which can brighten a weak or forbidden transition, though not one that parity forbids, and can shrink the spread between polarisations. r²SCAN misplaces the f levels of Pa, so the transitions from or to them are unreliable.", "The onsets share the error of HSE06's gap. In our three tests on gaps that end in an empty f level, HSE06 without spin–orbit coupling lay 0 to 1.1 eV above the measured optical gap.", "The remaining notes are on the crystal's structure and ground state.", "Few compounds of Pa have been made, so a missing competing phase is likelier than usual.", "Where empty 5f levels set the gap, that in r²SCAN can be far narrower than a hybrid functional's, and we haven't tested it against measurement.", "With spin–orbit coupling a gap in r²SCAN is usually too narrow, so it needn't be nearer the real one than the gap without."], "caution": "Some of these results are doubtful; see the notes after them.", "values": {"refractive_index_at_long_wavelengths": 2.17, "electronic_permittivity": 4.72, "refractive_index_at_589_nm": 2.23, "refractive_index_at_589_nm_by_polarisation": {"across c": 2.12, "along c": 2.44}, "birefringence_at_long_wavelengths": 0.296, "birefringence_at_589_nm": 0.325, "abbe_number": 28, "onset_of_direct_absorption_at_1_per_μm_eV": 4.41, "onset_above_band_gap_eV": 1.03, "onset_of_direct_absorption_at_10_per_μm_eV": 5.35, "direct_absorption_at_589_nm_per_μm": 0, "efficiency_of_an_ideal_solar_cell_0.5_μm_thick_by_direct_absorption_percent": 0.1}, "structure": {"cell": {"a": 5.951, "c": 8.594}, "sites": [["Ca", "4b", 0, 0.5, 0.25], ["Pa", "4c", 0, 0, 0], ["O", "8h", 0.1597, 0.6597, 0], ["N", "4a", 0, 0, 0.25]], "relaxed_in": "r²SCAN", "starting_structure": "a guess, made by putting other elements into a known structure and scaling its cell"}, "ground_state": {"method": "r²SCAN", "program": "dft", "energy_above_hull_meV_per_atom": 185, "magnetic_order": "none"}, "notes_on_the_results": {"notes": ["Every transition is moved up by 1.38 eV, which makes the least direct gap 3.56 eV, as in HSE06. The band gap in HSE06 is 3.38 eV, and without phonons nothing is absorbed between the two.", "The transition across r²SCAN's least direct gap, at Γ, is forbidden or nearly so: its Kane energy 2|p|²/m is under 0.01 eV. The first transition at that point whose mean Kane energy is 1 eV or more lies 2.03 eV higher.", "Direct absorption that is under 1 per μm, but can still matter in a thick piece, begins at the least direct gap of 3.56 eV.", "Some polarisation reaches 1 per μm at 4.31 eV, and at 4.42 eV all of them do, a spread of 0.11 eV. By axis, it is first reached at 4.42 eV across c and 4.31 eV along c.", "Up to 11 eV, the mean ε₂, smoothed by 0.1 eV, has peaks of 6.4 at 5.9 eV, 7.6 at 6.8 eV and 7.8 at 8.4 eV.", "Spin–orbit coupling, which is left out, narrows the least direct gap by 0.20 eV, and may move the onsets by as much."]}, "run_times": {"this_property": ["HSE06 single point with band energies (10 atoms, 75 k-points, bands at 5 k-points): 28 s on 16 vCPUs (AMD EPYC).", "r²SCAN single point with independent-particle optics (10 atoms, 5×5×5 k-mesh, 107 bands, k·p interpolation between the k-points): 41 s on 4 vCPUs (AMD EPYC).", "r²SCAN single point with independent-particle optics (10 atoms, 5×5×5 k-mesh, 1 k-point for the optics, 50 empty bands): 9 s on 4 vCPUs (AMD EPYC).", "Together these used 11 vCPU-minutes."]}}